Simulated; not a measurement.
{"series": "A radical breaks one of a surface atom's bonds (the etchant: F; the surface: amorphous SiO₂ with 4.1 F per nm²; the site: 1; the atom's end groups at first: F; the atom that the radical attacks: the reacting one; the kind of bond: one to the solid; the earlier steps' gas: HF)", "what_changes": "the number of earlier steps on that atom", "about": "These values are gathered from the members' own records, and the series may have further members that aren't given here. A pair of members is compared in the methods that have both. The methods disagree on it if two put it in opposite orders, each by more than any stated margin, and it's otherwise too close to tell if one is within that margin. Signs are counted likewise. A percentage is null where the mean size is within the margin. Agreement between methods doesn't show that they're right.", "quantities": [{"quantity": "the largest rise on the whole way from the reactants to the products, any desorption included, in eV", "methods_and_checks": ["Plane-wave PAW DFT on slabs in the DFT code, with no zero-point terms. A learned potential proposed the structures, r²SCAN+rVV10 converged them, and any other method is a single point on those. For five abstractions of H from silanes and germane by H or Br atoms in the gas, whose measured activation energies are 0.03 to 0.22 eV, r²SCAN+rVV10 and HSE06-D3(BJ) gave no barrier, and CCSD(T) on r²SCAN+rVV10's paths was 67% too low, so all missed our mark. The highest step of one atom's removal didn't predict the measured activation energies of eight whole etches of Si and SiO₂, and missed our mark. Three of those, all by halogens or their atoms, had a stage for which no path to a stable product was found, and the other five were off by 0.8 eV on average (about 80%). RPBE has no dispersion term, so can put a state that dispersion binds, as it does a large adsorbed molecule, far too high. The methods' agreement is therefore also counted without it. A value “on a cluster” is a hybrid's on the slab, corrected to the named method on a cluster that is cut from it, and so isn't independent of that hybrid's."], "agreement": {"margin": 0.03, "all methods but RPBE and CCSD(T) on a cluster and ωB97M-V on a cluster": {"on_each_pair's_order": {"agree": 1, "disagree": 0}}, "all methods": {"on_each_pair's_order": {"agree": 0, "disagree": 1}}, "HSE06-D3(BJ) against r²SCAN+rVV10": {"on_each_pair's_order": {"agree": 1, "disagree": 0}, "mean_difference": 0.0, "mean_absolute_difference_as_percent_of_the_mean_size": 21.6}, "rev-vdW-DF2 against r²SCAN+rVV10": {"on_each_pair's_order": {"agree": 1, "disagree": 0}, "mean_difference": -0.095, "mean_absolute_difference_as_percent_of_the_mean_size": 25.7}, "RPBE against r²SCAN+rVV10": {"on_each_pair's_order": {"agree": 0, "disagree": 1}, "mean_difference": -0.285, "mean_absolute_difference_as_percent_of_the_mean_size": 77.0}}}, {"quantity": "the adsorption energy, in eV"}, {"quantity": "the reaction energy, in eV", "methods_and_checks": ["Plane-wave PAW DFT on slabs in the DFT code, with no zero-point terms. A learned potential proposed the structures, r²SCAN+rVV10 converged them, and any other method is a single point on those. For five abstractions of H from silanes and germane by H or Br atoms in the gas, whose measured activation energies are 0.03 to 0.22 eV, r²SCAN+rVV10 and HSE06-D3(BJ) gave no barrier, and CCSD(T) on r²SCAN+rVV10's paths was 67% too low, so all missed our mark. The highest step of one atom's removal didn't predict the measured activation energies of eight whole etches of Si and SiO₂, and missed our mark. Three of those, all by halogens or their atoms, had a stage for which no path to a stable product was found, and the other five were off by 0.8 eV on average (about 80%). RPBE has no dispersion term, so can put a state that dispersion binds, as it does a large adsorbed molecule, far too high. The methods' agreement is therefore also counted without it. A value “on a cluster” is a hybrid's on the slab, corrected to the named method on a cluster that is cut from it, and so isn't independent of that hybrid's."], "agreement": {"margin": 0.03, "all methods but CCSD(T) on a cluster and RPBE and ωB97M-V on a cluster": {"on_each_pair's_order": {"agree": 3, "disagree": 0}}, "all methods": {"on_each_pair's_order": {"agree": 2, "disagree": 1}}, "HSE06-D3(BJ) against r²SCAN+rVV10": {"on_each_pair's_order": {"agree": 3, "disagree": 0}, "mean_difference": 0.177, "mean_absolute_difference_as_percent_of_the_mean_size": 15.6}, "rev-vdW-DF2 against r²SCAN+rVV10": {"on_each_pair's_order": {"agree": 3, "disagree": 0}, "mean_difference": -0.16, "mean_absolute_difference_as_percent_of_the_mean_size": 14.1}, "ωB97M-V against r²SCAN+rVV10": {"on_each_pair's_order": {"agree": 1, "disagree": 0}, "mean_difference": 0.185, "mean_absolute_difference_as_percent_of_the_mean_size": 12.8}, "CCSD(T) on a cluster against r²SCAN+rVV10": {"on_each_pair's_order": {"agree": 3, "disagree": 0}, "mean_difference": 0.233, "mean_absolute_difference_as_percent_of_the_mean_size": 20.6}, "RPBE against r²SCAN+rVV10": {"on_each_pair's_order": {"agree": 2, "disagree": 1}, "mean_difference": -0.25, "mean_absolute_difference_as_percent_of_the_mean_size": 39.7}}}]}